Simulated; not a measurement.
{"formula": "Cu2HfTe3", "space_group": "C2/m", "property": "relaxed structure and formation energy", "method": {"name": "r²SCAN", "program": "dft", "known_error": "On compounds other than oxides and halides in our tests, it missed measured formation enthalpies by 0.06 eV per atom and volumes by 1.6% on average. Its competing phases and elements may have used one too. Put on one zero, their energies agreed within 0.13 meV per atom in nine of ten, but about one magnetic run in fifty ended in another state."}, "notes": ["A learned potential took the relaxation's first steps, and DFT finished it. No distortion of lower symmetry was looked for, except any that an order of spins or orbitals brings, so the crystal may be unstable against one.", "The values with spin–orbit coupling rest on a further run, with no atom moved. All the others leave it out.", "The hull is built from a list of measured and predicted phases of these elements, in the same method. Most of those were relaxed by a learned potential and then loosely by DFT, which in a few left the potential's cell as it was.", "In our tests the cohesive energies of 22 transition metals missed by 0.4 eV per atom on average, and a compound carries its elements' errors in proportion.", "A label such as Cu1 counts that element's sites, in the structure's order.", "The formation energy is relative to fcc Cu, hcp Hf and trigonal Te.", "Our list of phases has no other structure of this formula, so none was compared.", "Its two gaps alone don't show whether spin–orbit coupling has inverted the bands.", "r²SCAN puts Cu's and Ag's filled d levels too high, so such a compound's gap is typically 0.6 to 1.1 eV too narrow, and can close."], "caution": "Some of these results are doubtful; see the notes after them.", "values": {"formation_energy_eV_per_atom": -0.557, "energy_above_hull_meV_per_atom": 0, "cohesive_energy_eV_per_atom": 4.05, "band_gap_eV": 0.21, "gap_is_direct": false, "least_direct_gap_eV": 0.42, "density_g_per_cm3": 7.6, "volume_Å3_per_atom": 25.08, "magnetic_order": "none", "formation_energy_with_spin_orbit_eV_per_atom": -0.549, "band_gap_with_spin_orbit_eV": 0.11, "least_direct_gap_with_spin_orbit_eV": 0.33, "dimensions_of_bonding": 3, "is_polar": false, "nearest_neighbours_Å": {"Cu–Te": 2.57, "Hf–Te": 2.74}, "neighbours": {"Cu1": "4 Te (1 at 2.57, 2 at 2.60 and 1 at 2.68 Å), 1 Cu at 2.72 Å and 2 Hf at 3.01 Å [CuTe₄ tetrahedron, angles 98 to 118°]", "Cu2": "4 Te (2 at 2.61 and 2 at 2.71 Å), 2 Cu at 2.65 Å and 1 Hf at 2.85 Å [CuTe₄ tetrahedron, angles 98 to 120°]", "Hf": "6 Te at 2.74 to 3.12 Å and 3 Cu (1 at 2.85 and 2 at 3.01 Å) [HfTe₆ octahedron, uneven bonds, angles 76 to 105°]", "Te1": "2 Cu at 2.57 and 2.68 Å and 2 Hf at 2.85 Å", "Te2": "3 Cu (1 at 2.61 and 2 at 2.71 Å) and 3 Hf (2 at 3.04 and 1 at 3.12 Å)", "Te3": "3 Cu (2 at 2.60 and 1 at 2.61 Å) and 1 Hf at 2.74 Å"}, "lowest_mixture_of_other_formulas": [{"formula": "HfTe2", "space_group": "P-3m1", "share_of_atoms": 0.5, "formation_energy_eV_per_atom": -0.994, "structure_is_from": "the Materials Project"}, {"formula": "Cu7Te4", "space_group": "P-3m1", "share_of_atoms": 0.458, "formation_energy_eV_per_atom": -0.081, "structure_is_from": "OQMD"}, {"formula": "Cu", "share_of_atoms": 0.042}], "energy_above_that_mixture_meV_per_atom": -24}, "measured": ["Measured at an unlisted temperature: a = 20.188 Å, b = 4.054 Å, c = 7.216 Å and β = 97.16° (Keane and Ibers, Journal of Solid State Chemistry 93, 291, 1991; COD 1540222). The relaxed volume is 2.7% larger. In the measured cell, the relaxed fractional coordinates put every atom within 0.08 Å of its measured place.", "Measured: volume 24.42 Å³/atom (diffraction)."], "structure": {"cell": {"a": 20.421, "b": 4.079, "c": 7.314, "beta": 98.89}, "sites": [["Cu", "4i", 0.0487, 0, 0.1492], ["Cu", "4i", 0.2859, 0, 0.5752], ["Hf", "4i", 0.3535, 0, 0.9469], ["Te", "4i", 0.0807, 0, 0.8226], ["Te", "4i", 0.2496, 0, 0.2176], ["Te", "4i", 0.4152, 0, 0.6389]], "relaxed_in": "r²SCAN", "before_relaxation": {"source": "a measured one from the Crystallography Open Database", "space_group": "C2/m", "cell": {"a": 20.188, "b": 4.054, "c": 7.216, "beta": 97.16}, "sites": [["Cu", "4i", 0.0471, 0, 0.1525], ["Cu", "4i", 0.2879, 0, 0.5707], ["Hf", "4i", 0.3538, 0, 0.9454], ["Te", "4i", 0.0833, 0, 0.8204], ["Te", "4i", 0.2483, 0, 0.2148], ["Te", "4i", 0.4178, 0, 0.6326]]}}, "notes_on_the_results": {"notes": ["With a gap as narrow as this crystal's, r²SCAN can put the wrong valley lowest, as it does in Ge.", "Through its 4 Te, Cu1 shares edges with 1 Cu and 2 Hf, and corners with 4 Cu (Cu–Te–Cu 103 to 107°) and 2 Hf. Through its 4 Te, Cu2 shares a face with 1 Hf, edges with 2 Cu, and corners with 4 Cu (Cu–Te–Cu 98 to 107°) and 7 Hf. Through its 6 Te, Hf shares a face with 1 Cu, edges with 2 Cu and 4 Hf, and corners with 9 Cu.", "The relaxed crystal is itself among the listed phases, one from the Materials Project, and the Materials Project or the COD lists a sample in its space group.", "No moments survive from a start with parallel spins.", "The band gap is indirect, from Γ to the zone-boundary point k = (0, 0, 0.5). The least direct gap lies at a point near k = (0.14, 0, 0.14). Here k is in the reciprocal axes of the conventional cell."]}, "run_times": {"relaxation_and_ground_state": ["r²SCAN single point, 6 runs (12 atoms): from 9 s (48 k-points) to 82 s (160 k-points) on 4 vCPUs, summing to 2.9 min.", "r²SCAN relaxation (12 atoms, 80 k-points, 6 steps): 58 s on 4 vCPUs (Intel Xeon Platinum 8375C).", "r²SCAN single point with band energies (12 atoms, 100 k-points, bands at 130 k-points): 13 s on 16 vCPUs (AMD EPYC).", "r²SCAN single point with band energies (12 atoms, 100 k-points, bands at 21 k-points): 32 s on 4 vCPUs (Intel Xeon 6975P-C).", "r²SCAN+SOC single point with band energies (12 atoms, 48 k-points, bands at 11 k-points): 55 s on 4 vCPUs (Intel Xeon 6975P-C).", "r²SCAN+SOC single point with band energies (12 atoms, 48 k-points, with a search for the band edges over many further k-points): 4 s on one H100 GPU.", "Together these used 25 vCPU-minutes and 4 s of an H100."]}}